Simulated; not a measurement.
{"series": "Scattering at one chosen face of each conductor, with one adsorbed Cl in the cell", "what_changes": "the conductor, and with it the face", "about": "These values are gathered from the members' own records, and the series may have further members that aren't given here. A pair of members is compared in the methods that have both. The methods disagree on it if two put it in opposite orders, each by more than any stated margin, and it's otherwise too close to tell if one is within that margin. Signs are counted likewise. A percentage is null where the mean size is within the margin. Agreement between methods doesn't show that they're right.", "quantities": [{"quantity": "the defect's cross-section, in Å²", "methods_and_checks": ["Plane-wave PAW DFT in the DFT code gave the probabilities with which the face reflects each Bloch state at the Fermi level of a half-infinite crystal into each other one. Boltzmann's equation then gave what that costs a current along the face, with the crystal's own band velocities and one mean free path for all states. Nothing is fitted. Structures were relaxed in r²SCAN (with rVV10 under a sheet), in cells about 1 nm wide, but for steps and ordered layers. A learned potential first relaxed any defects and roughness, and annealed or melted any cover that was laid at random, which may have ordered. All methods share those structures. Faces and their endings were chosen by their geometry, and not by their energies. drift_lost is 0 for a face that keeps every electron's velocity along it, and 1 for a diffuse one, and it passes 1 where electrons are turned back. One minus it is the specularity that gives a thick film the same resistivity under Fuchs' boundary condition on this crystal's own Fermi surface. That isn't the one that the free-electron formula would fit, nor the share that keeps its wavevector. The added resistivity times the thickness is for one such face on a film that is much thicker than the mean free path, and doesn't depend on that path. Both are means over the current's directions in the face, unless one is named. A point defect's cross-section is the rise in drift_lost over the flat bare face's, times the area for each defect. The atoms are frozen. Left out are roughness on scales beyond the cell, any conduction by surface states or by a covering layer itself, collisions while an electron lingers at the face, and a thin film's own quantised bands. This method missed its lab check. The main method differed from 14 measured rises in resistivity of thin single-crystal films, of 6 elemental metals, by a factor of 1.8 on average (all too low), with a guessed roughness or cover and the other face diffuse. In the one magnet it was over fourfold too low. It differed from 12 measured effects of covering or roughening a face by a factor of 2.0 on average, and on differences between one metal's covers did hardly better than predicting none. Nearly all of those measurements are from one laboratory. No compound has a firm check. Earlier calculations of scattering at faces missed too. For adsorbates in eight small cells, a cutoff of 570 eV, a thicker slab and a denser self-consistent mesh each moved drift_lost by at most 1.5%, four times the summed k-points by at most 3% (but one bare face's by 7%), and a deeper and finer relaxation by at most 6%. Cells 1.5 times as wide moved it by at most 3% for four rough faces and by +13% for an oxidised one, and raised four lone adsorbates' cross-sections by 0 to 23%. A smearing of 0.2 eV can itself change a face's reflections. Quantum wave packets, in tight-binding models fitted to DFT, were run on wide unrelaxed films 4 to 10 nm thick, with a lifetime of 15 fs. Their rise over the bulk's resistivity was the following multiple of this model's for the same finite film: 1.07 to 1.4 for rough Cu(111) and Cu(100), 1.4 to 1.6 for rough Rh(111), 1.6 to 2.4 for rough Mo(100), 0.8 to 0.9 for flat Cu(111), 1.2 to 1.3 for flat Rh(111), and 1.6 to 1.9 for flat Mo(100). On flat Cu(100) they gave a rise of 2 to 4%, where this model gives under 0.5%."], "members": [{"member": "Cu(111)", "note": "It has one in each 89 Å².", "r²SCAN": 11.5, "PBEsol": 11.8, "LAK": 11.6}, {"member": "Al(111)", "note": "It has one in each 111 Å².", "r²SCAN": 2.0, "PBEsol": 1.4, "LAK": 2.4}, {"member": "Al3Hf(112)", "note": "It has one in each 116 Å².", "r²SCAN": 17.3, "PBEsol": 16.0, "PBEsol+SOC": 16.0}, {"member": "Al3Li(111)", "note": "It has one in each 111 Å².", "r²SCAN": 1.6, "LAK": 1.7}, {"member": "Al3Lu(111)", "note": "It has one in each 120 Å².", "r²SCAN": 2.1, "PBEsol": 2.5, "LAK": 2.6}, {"member": "Al3Ti(112)", "note": "It has one in each 110 Å².", "r²SCAN": 20.4, "LAK": 20.8}, {"member": "AuAl(010)", "note": "It has one in each 160 Å². Its own record has a doubt."}, {"member": "AuAl2(110)", "note": "It has one in each 153 Å². In this cell the flat bare face is reconstructed, with its outermost atoms 0.11 Å rms off the crystal's period. It may differ in another cell or when warm.", "PBEsol": 15.0, "LAK": 15.2, "PBEsol+SOC": 16.4}, {"member": "B2-RuSi(110)", "note": "It has one in each 96 Å². Its own record has a doubt."}, {"member": "Co(0001)"}, {"member": "CoAl(110)"}, {"member": "CoSi2(111), ending in Si that lies 0.77 Å above the next layer, of Co", "note": "It has one in each 147 Å².", "r²SCAN": 26.7, "PBEsol": 24.7, "LAK": 27.6}, {"member": "Cr3Si(100), ending in Cr and Si"}, {"member": "Cu2Al3(11-20)", "note": "It has one in each 142 Å². Its own record has a doubt."}, {"member": "Cu3Al(100)", "note": "It has one in each 92 Å².", "r²SCAN": 20.6, "PBEsol": 20.7, "LAK": 19.5}, {"member": "CuAl(001), ending in Al that lies 0.22 Å above the next layer, of Al (cut 1)", "note": "It has one in each 146 Å². In this cell the flat bare face is reconstructed, with its outermost atoms 0.42 Å rms off the crystal's period. It may differ in another cell or when warm.", "PBEsol": 3.5, "LAK": 4.8}, {"member": "CuAl2(110), ending in Al that lies 1.35 Å above the next layer, of Al (cut 1)", "note": "It has one in each 163 Å².", "r²SCAN": 15.7, "PBEsol": 14.9, "LAK": 15.8}, {"member": "Ir(111)", "note": "It has one in each 102 Å².", "r²SCAN": 17.4, "PBEsol": 15.4, "LAK": 19.4, "PBEsol+SOC": 14.7}, {"member": "IrAl(110)", "note": "It has one in each 101 Å². Its own record has a doubt."}, {"member": "L12-Al3Zr(111)", "note": "It has one in each 116 Å². Its own record has a doubt."}, {"member": "Mo(110)", "note": "It has one in each 112 Å².", "r²SCAN": 20.5, "PBEsol": 20.2, "LAK": 20.8}, {"member": "Mo3Si(100), ending in Mo and Si", "note": "It has one in each 95 Å².", "r²SCAN": 21.3, "PBEsol": 21.6, "LAK": 21.5}, {"member": "Ni2Al3(11-20)", "note": "It has one in each 135 Å².", "r²SCAN": 33.8, "PBEsol": 34.0, "LAK": 33.7}, {"member": "NiAl(110)", "note": "It has one in each 93 Å².", "r²SCAN": 20.1, "PBEsol": 19.9, "LAK": 19.8}, {"member": "NiSi(010)", "note": "It has one in each 114 Å².", "r²SCAN": 21.6, "PBEsol": 20.3, "LAK": 21.0}, {"member": "NiSi2(111), ending in Si that lies 0.78 Å above the next layer, of Ni", "note": "It has one in each 151 Å².", "r²SCAN": 6.5, "LAK": 6.1}, {"member": "OsAl(110)", "note": "It has one in each 102 Å². In this cell the flat bare face is reconstructed, with its outermost atoms 0.16 Å rms off the crystal's period. It may differ in another cell or when warm.", "PBEsol": 10.4, "LAK": 11.9, "PBEsol+SOC": 13.4}, {"member": "Pd2Si(0001), ending in Pd and Si that lies 1.75 Å above the next layer, of Pd and Si (cut 1)", "note": "It has one in each 145 Å².", "r²SCAN": 35.2, "PBEsol": 36.7, "LAK": 32.5}, {"member": "PdSi(010)", "note": "It has one in each 137 Å².", "r²SCAN": 24.5, "PBEsol": 23.7, "LAK": 23.6}, {"member": "Pt2Al3(01-12)", "note": "It has one in each 151 Å².", "r²SCAN": 5.3, "PBEsol": 4.2, "LAK": 5.3, "PBEsol+SOC": 5.9}, {"member": "Pt2Si(112)", "note": "It has one in each 137 Å².", "PBEsol": 6.9, "LAK": 5.9, "PBEsol+SOC": 7.9}, {"member": "PtAl2(110)", "note": "It has one in each 148 Å².", "r²SCAN": 14.0, "PBEsol": 13.7, "LAK": 14.0, "PBEsol+SOC": 13.7}, {"member": "PtSi(010)", "note": "It has one in each 134 Å².", "r²SCAN": 32.8, "PBEsol": 31.7, "LAK": 30.9, "PBEsol+SOC": 34.7}, {"member": "Rh(111)", "note": "It has one in each 100 Å².", "LAK": 12.5}, {"member": "Rh2Si(010)", "note": "It has one in each 80 Å². Its own record has a doubt."}, {"member": "RhAl(110)", "note": "It has one in each 100 Å². Its own record has a doubt."}, {"member": "RhSi(010)", "note": "It has one in each 141 Å².", "r²SCAN": -0.1, "PBEsol": 1.6, "LAK": 0.5}, {"member": "Ru(0001)", "note": "It has one in each 101 Å².", "r²SCAN": 12.8, "PBEsol": 13.2, "LAK": 12.5}, {"member": "Ru2Al3(110)", "note": "It has one in each 155 Å².", "LAK": 20.0}, {"member": "RuAl(110)", "note": "It has one in each 101 Å².", "r²SCAN": 11.0, "PBEsol": 10.4, "LAK": 11.5}, {"member": "ScAl(110)", "note": "It has one in each 129 Å². In this cell the flat bare face is reconstructed, with its outermost atoms 0.30 Å rms off the crystal's period. It may differ in another cell or when warm.", "r²SCAN": 13.2, "PBEsol": 12.3, "LAK": 14.3}, {"member": "TiAl(111)", "note": "It has one in each 111 Å².", "r²SCAN": 0.1, "LAK": 1.2}, {"member": "TiSi2(001)", "note": "It has one in each 157 Å². In this cell the flat bare face is reconstructed, with its outermost atoms 0.16 Å rms off the crystal's period. It may differ in another cell or when warm.", "r²SCAN": 31.7, "PBEsol": 30.5, "LAK": 33.3}, {"member": "V3Si(100), ending in Si and V"}, {"member": "VSi2(0001)"}, {"member": "W(110)", "note": "It has one in each 114 Å².", "r²SCAN": 16.0, "PBEsol": 15.7, "LAK": 12.9, "PBEsol+SOC": 15.7}, {"member": "Zr3Al(111)"}]}, {"quantity": "the rise in resistivity times thickness for one defect on each nm², in µΩ cm nm", "methods_and_checks": ["Plane-wave PAW DFT in the DFT code gave the probabilities with which the face reflects each Bloch state at the Fermi level of a half-infinite crystal into each other one. Boltzmann's equation then gave what that costs a current along the face, with the crystal's own band velocities and one mean free path for all states. Nothing is fitted. Structures were relaxed in r²SCAN (with rVV10 under a sheet), in cells about 1 nm wide, but for steps and ordered layers. A learned potential first relaxed any defects and roughness, and annealed or melted any cover that was laid at random, which may have ordered. All methods share those structures. Faces and their endings were chosen by their geometry, and not by their energies. drift_lost is 0 for a face that keeps every electron's velocity along it, and 1 for a diffuse one, and it passes 1 where electrons are turned back. One minus it is the specularity that gives a thick film the same resistivity under Fuchs' boundary condition on this crystal's own Fermi surface. That isn't the one that the free-electron formula would fit, nor the share that keeps its wavevector. The added resistivity times the thickness is for one such face on a film that is much thicker than the mean free path, and doesn't depend on that path. Both are means over the current's directions in the face, unless one is named. A point defect's cross-section is the rise in drift_lost over the flat bare face's, times the area for each defect. The atoms are frozen. Left out are roughness on scales beyond the cell, any conduction by surface states or by a covering layer itself, collisions while an electron lingers at the face, and a thin film's own quantised bands. This method missed its lab check. The main method differed from 14 measured rises in resistivity of thin single-crystal films, of 6 elemental metals, by a factor of 1.8 on average (all too low), with a guessed roughness or cover and the other face diffuse. In the one magnet it was over fourfold too low. It differed from 12 measured effects of covering or roughening a face by a factor of 2.0 on average, and on differences between one metal's covers did hardly better than predicting none. Nearly all of those measurements are from one laboratory. No compound has a firm check. Earlier calculations of scattering at faces missed too. For adsorbates in eight small cells, a cutoff of 570 eV, a thicker slab and a denser self-consistent mesh each moved drift_lost by at most 1.5%, four times the summed k-points by at most 3% (but one bare face's by 7%), and a deeper and finer relaxation by at most 6%. Cells 1.5 times as wide moved it by at most 3% for four rough faces and by +13% for an oxidised one, and raised four lone adsorbates' cross-sections by 0 to 23%. A smearing of 0.2 eV can itself change a face's reflections. Quantum wave packets, in tight-binding models fitted to DFT, were run on wide unrelaxed films 4 to 10 nm thick, with a lifetime of 15 fs. Their rise over the bulk's resistivity was the following multiple of this model's for the same finite film: 1.07 to 1.4 for rough Cu(111) and Cu(100), 1.4 to 1.6 for rough Rh(111), 1.6 to 2.4 for rough Mo(100), 0.8 to 0.9 for flat Cu(111), 1.2 to 1.3 for flat Rh(111), and 1.6 to 1.9 for flat Mo(100). On flat Cu(100) they gave a rise of 2 to 4%, where this model gives under 0.5%."], "members": [{"member": "Cu(111)", "note": "It has one in each 89 Å².", "r²SCAN": 1.34, "PBEsol": 1.36, "LAK": 1.36}, {"member": "Al(111)", "note": "It has one in each 111 Å².", "r²SCAN": 0.19, "PBEsol": 0.13, "LAK": 0.23}, {"member": "Al3Hf(112)", "note": "It has one in each 116 Å².", "r²SCAN": 4.58, "PBEsol": 4.22, "LAK": 4.48, "PBEsol+SOC": 4.28}, {"member": "Al3Li(111)", "note": "It has one in each 111 Å².", "r²SCAN": 0.24, "PBEsol": 0.25, "LAK": 0.25}, {"member": "Al3Lu(111)", "note": "It has one in each 120 Å².", "r²SCAN": 0.46, "PBEsol": 0.53, "LAK": 0.57}, {"member": "Al3Ti(112)", "note": "It has one in each 110 Å².", "r²SCAN": 5.15, "PBEsol": 4.67, "LAK": 5.25}, {"member": "AuAl(010)", "note": "It has one in each 160 Å². Its own record has a doubt."}, {"member": "AuAl2(110)", "note": "It has one in each 153 Å². In this cell the flat bare face is reconstructed, with its outermost atoms 0.11 Å rms off the crystal's period. It may differ in another cell or when warm.", "r²SCAN": 2.71, "PBEsol": 2.63, "LAK": 2.7, "PBEsol+SOC": 3.26}, {"member": "B2-RuSi(110)", "note": "It has one in each 96 Å². Its own record has a doubt."}, {"member": "Co(0001)"}, {"member": "CoAl(110)"}, {"member": "CoSi2(111), ending in Si that lies 0.77 Å above the next layer, of Co", "note": "It has one in each 147 Å².", "r²SCAN": 5.04, "PBEsol": 4.58, "LAK": 5.27}, {"member": "Cr3Si(100), ending in Cr and Si"}, {"member": "Cu2Al3(11-20)", "note": "It has one in each 142 Å². Its own record has a doubt."}, {"member": "Cu3Al(100)", "note": "It has one in each 92 Å².", "r²SCAN": 3.44, "LAK": 3.44}, {"member": "CuAl(001), ending in Al that lies 0.22 Å above the next layer, of Al (cut 1)", "note": "It has one in each 146 Å². In this cell the flat bare face is reconstructed, with its outermost atoms 0.42 Å rms off the crystal's period. It may differ in another cell or when warm.", "r²SCAN": 1.05, "PBEsol": 0.81, "LAK": 1.13}, {"member": "CuAl2(110), ending in Al that lies 1.35 Å above the next layer, of Al (cut 1)", "note": "It has one in each 163 Å².", "r²SCAN": 2.05, "PBEsol": 1.86, "LAK": 2.13}, {"member": "Ir(111)", "note": "It has one in each 102 Å².", "r²SCAN": 1.02, "LAK": 1.15, "PBEsol+SOC": 0.92}, {"member": "IrAl(110)", "note": "It has one in each 101 Å². Its own record has a doubt."}, {"member": "L12-Al3Zr(111)", "note": "It has one in each 116 Å². Its own record has a doubt."}, {"member": "Mo(110)", "note": "It has one in each 112 Å².", "PBEsol": 2.07, "LAK": 2.27}, {"member": "Mo3Si(100), ending in Mo and Si", "note": "It has one in each 95 Å².", "r²SCAN": 4.24, "PBEsol": 4.28, "LAK": 4.33}, {"member": "Ni2Al3(11-20)", "note": "It has one in each 135 Å².", "r²SCAN": 10.28, "PBEsol": 9.45, "LAK": 10.65}, {"member": "NiAl(110)", "note": "It has one in each 93 Å².", "r²SCAN": 2.78, "PBEsol": 2.73, "LAK": 2.76}, {"member": "NiSi(010)", "note": "It has one in each 114 Å².", "r²SCAN": 4.67, "PBEsol": 4.41, "LAK": 4.57}, {"member": "NiSi2(111), ending in Si that lies 0.78 Å above the next layer, of Ni", "note": "It has one in each 151 Å².", "r²SCAN": 1.98, "PBEsol": 1.47, "LAK": 1.92}, {"member": "OsAl(110)", "note": "It has one in each 102 Å². In this cell the flat bare face is reconstructed, with its outermost atoms 0.16 Å rms off the crystal's period. It may differ in another cell or when warm.", "r²SCAN": 1.11, "PBEsol": 1.13, "LAK": 1.32, "PBEsol+SOC": 1.56}, {"member": "Pd2Si(0001), ending in Pd and Si that lies 1.75 Å above the next layer, of Pd and Si (cut 1)", "note": "It has one in each 145 Å².", "r²SCAN": 17.53, "PBEsol": 19.01, "LAK": 15.62}, {"member": "PdSi(010)", "note": "It has one in each 137 Å².", "r²SCAN": 5.62, "PBEsol": 5.55, "LAK": 5.35}, {"member": "Pt2Al3(01-12)", "note": "It has one in each 151 Å².", "r²SCAN": 1.52, "PBEsol": 1.21, "PBEsol+SOC": 1.78}, {"member": "Pt2Si(112)", "note": "It has one in each 137 Å².", "r²SCAN": 1.91, "PBEsol": 2.08, "LAK": 1.78, "PBEsol+SOC": 2.47}, {"member": "PtAl2(110)", "note": "It has one in each 148 Å².", "r²SCAN": 2.03, "PBEsol": 1.98, "LAK": 2.04, "PBEsol+SOC": 2.12}, {"member": "PtSi(010)", "note": "It has one in each 134 Å².", "r²SCAN": 9.54, "PBEsol": 9.48, "LAK": 8.86, "PBEsol+SOC": 9.62}, {"member": "Rh(111)", "note": "It has one in each 100 Å².", "r²SCAN": 0.66, "PBEsol": 0.66, "LAK": 0.65}, {"member": "Rh2Si(010)", "note": "It has one in each 80 Å². Its own record has a doubt."}, {"member": "RhAl(110)", "note": "It has one in each 100 Å². Its own record has a doubt."}, {"member": "RhSi(010)", "note": "It has one in each 141 Å².", "r²SCAN": -0.14, "PBEsol": 3.01, "LAK": 1.1}, {"member": "Ru(0001)", "note": "It has one in each 101 Å².", "r²SCAN": 0.92, "PBEsol": 0.95, "LAK": 0.9}, {"member": "Ru2Al3(110)", "note": "It has one in each 155 Å².", "r²SCAN": 8.62, "PBEsol": 8.95, "LAK": 10.27}, {"member": "RuAl(110)", "note": "It has one in each 101 Å².", "r²SCAN": 1.2, "PBEsol": 1.13, "LAK": 1.26}, {"member": "ScAl(110)", "note": "It has one in each 129 Å². In this cell the flat bare face is reconstructed, with its outermost atoms 0.30 Å rms off the crystal's period. It may differ in another cell or when warm.", "r²SCAN": 4.97, "PBEsol": 4.68, "LAK": 5.48}, {"member": "TiAl(111)", "note": "It has one in each 111 Å².", "r²SCAN": 0.02, "PBEsol": 0.14}, {"member": "TiSi2(001)", "note": "It has one in each 157 Å². In this cell the flat bare face is reconstructed, with its outermost atoms 0.16 Å rms off the crystal's period. It may differ in another cell or when warm.", "r²SCAN": 5.21, "PBEsol": 5.03, "LAK": 5.44}, {"member": "V3Si(100), ending in Si and V"}, {"member": "VSi2(0001)"}, {"member": "W(110)", "note": "It has one in each 114 Å².", "r²SCAN": 2.32, "PBEsol+SOC": 2.48}, {"member": "Zr3Al(111)"}]}]}